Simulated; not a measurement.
{"formula": "Ta3Fe7NiPt", "space_group": "P3m1", "property": "Bader charges", "method": {"name": "r²SCAN, with Bader's analysis of the density", "program": "our DFT code", "known_error": "In our tests on over 100 crystals, our DFT code's and VASP's mean charges of an element differed by 0.01 e in the median, and by about 0.3 e at most, in perchlorates, where our DFT code's match a calculation with all the electrons."}, "notes": ["Sites are numbered by element in the order of the structure's list, and are given only where an element's atoms differ by 0.05 e or more.", "A Bader charge is not an oxidation state: in a salt it's usually smaller, and in an alloy it also counts how the atoms share the space.", "Our own script averages the atoms' charges, and gives any maximum of the density on a bond between two like atoms of a non-metal or metalloid to those atoms.", "Electrons between the atoms, as in an electride, count as an atom's unless the density has a maximum there.", "The values leave out spin–orbit coupling.", "The remaining notes are on the crystal's structure and ground state.", "r²SCAN puts the magnetic metals Cr, Fe and Co too low in energy beside many of their compounds, so one that has been made can seem unstable, most of all where that element is among its competing phases.", "r²SCAN can give a metal moments that are too large, or that the real one lacks, and can choose the wrong order."], "structure": {"cell": {"a": 4.796, "c": 7.886}, "sites": [["Ta", "1a", 0, 0, 0], ["Ta", "1a", 0, 0, 0.3818], ["Ta", "1b", "1/3", "2/3", 0.5134], ["Fe", "1c", "2/3", "1/3", 0.9451], ["Fe", "3d", 0.4975, 0.5025, 0.1939], ["Fe", "3d", 0.8358, 0.1642, 0.6939], ["Ni", "1c", "2/3", "1/3", 0.4431], ["Pt", "1b", "1/3", "2/3", 0.8826]], "relaxed_in": "r²SCAN", "starting_structure": "a calculated one, made by putting other elements into a structure from the Materials Project or the Crystallography Open Database and relaxing it with the learned potential PET-OMat"}, "values": {"mean_charges_e": {"Ta": 1.03, "Fe": -0.17, "Ni": -0.71, "Pt": -1.17}, "charges_of_unlike_sites_e": {"Ta1": 1.2, "Ta2": 0.9, "Ta3": 0.99, "Fe1": -0.06, "Fe2": -0.25, "Fe3": -0.13}, "mean_basin_volumes_Å3": {"Ta": 14.5, "Fe": 11.7, "Ni": 12.6, "Pt": 19.4}}, "ground_state": {"method": "r²SCAN", "program": "our DFT code", "energy_above_hull_meV_per_atom": 55, "magnetic_order": "antiferromagnetic"}, "run_times": {"this_property": ["Our DFT code, r²SCAN single point with Bader charges (24 atoms, 432 k-points, spin-polarised): 4.0 min on 16 vCPUs (AMD EPYC)."]}}